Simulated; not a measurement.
{"formula": "KAgZrSe3", "space_group": "Cmcm", "property": "Bader charges", "method": {"name": "r²SCAN+rVV10, with Bader's analysis of the density", "program": "our DFT code", "known_error": "In our tests on over 100 crystals, our DFT code's and VASP's mean charges of an element differed by 0.01 e in the median, and by about 0.3 e at most, in perchlorates, where our DFT code's match a calculation with all the electrons."}, "notes": ["A Bader charge is not an oxidation state: in a salt it's usually smaller, and in an alloy it also counts how the atoms share the space.", "Our own script averages the atoms' charges, and gives any maximum of the density on a bond between two like atoms of a non-metal or metalloid to those atoms.", "The remaining notes are on the crystal's structure and ground state.", "r²SCAN+rVV10 puts Cu's and Ag's filled d levels too high, so such a compound's gap is typically 0.6 to 1.1 eV too narrow, and can close."], "caution": "The crystal's structure or ground state is in some doubt; see the notes after the results.", "values": {"mean_charges_e": {"K": 0.82, "Ag": 0.14, "Zr": 2.05, "Se": -1.0}, "mean_basin_volumes_Å3": {"K": 20.7, "Ag": 19.7, "Zr": 13.8, "Se": 31.9}}, "structure": {"cell": {"a": 3.96, "b": 14.469, "c": 10.455}, "sites": [["K", "4c", 0, 0.2508, 0.25], ["Ag", "4c", 0, 0.5471, 0.25], ["Zr", "4a", 0, 0, 0], ["Se", "4c", 0, 0.9302, 0.25], ["Se", "8f", 0, 0.3712, 0.5341]], "relaxed_in": "r²SCAN+rVV10", "starting_structure": "a calculated one, made by putting other elements into a structure from the Materials Project or the Crystallography Open Database and relaxing it with the learned potential PET-OMat"}, "ground_state": {"method": "r²SCAN+rVV10", "program": "our DFT code", "energy_above_hull_meV_per_atom": 39, "magnetic_order": "none"}, "notes_on_the_results": {"notes": ["The remaining notes are on the crystal's structure and ground state.", "The crystal lies 39 meV per atom above another structure of this formula, one from Alexandria in space group P2_1/m."]}, "run_times": {"this_property": ["Our DFT code, r²SCAN+rVV10 single point with Bader charges (12 atoms, 144 k-points): 36 s on 4 vCPUs (AMD EPYC)."]}}